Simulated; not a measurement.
{"formula": "CsK2TaO4", "space_group": "I-42m", "property": "refractive index and optical absorption", "method": {"name": "r²SCAN by independent particles, moved to HSE06's gap, without excitons, local fields, phonons or spin–orbit coupling", "program": "dft", "known_error": "In our tests on 54 crystals with direct gaps over 1.2 eV, it missed the refractive index measured below the gap by 3% on average, while Abbe numbers were about a quarter too high, and absorption near the edge was often only half the measured."}, "notes": ["The onsets share the error of HSE06's gap. In our tests on 35 oxides of early transition metals to which it gave over 4 eV, HSE06's gap was always wider than the measured one, mostly an edge of absorption, by 1.0 eV on average.", "The remaining notes are on the crystal's structure and ground state.", "In a wide-gap oxide of Ti, V, Nb, Ta, Mo or W, the gap in r²SCAN is typically 0 to 15% below the measured edge of absorption, by our tests."], "structure": {"cell": {"a": 6.531, "c": 8.086}, "sites": [["Cs", "2a", 0, 0, 0], ["K", "4d", 0, 0.5, 0.25], ["Ta", "2b", 0, 0, 0.5], ["O", "8i", 0.1657, 0.1657, 0.3696]], "relaxed_in": "r²SCAN", "starting_structure": "a calculated one from the Alexandria database"}, "values": {"refractive_index_at_long_wavelengths": 1.67, "electronic_permittivity": 2.79, "refractive_index_at_589_nm": 1.69, "birefringence_at_long_wavelengths": 0.005, "birefringence_at_589_nm": 0.005, "abbe_number": 46, "onset_of_direct_absorption_at_1_per_μm_eV": 6.07, "onset_above_band_gap_eV": 0.73, "onset_of_direct_absorption_at_10_per_μm_eV": 7.03, "direct_absorption_at_589_nm_per_μm": 0, "efficiency_of_an_ideal_solar_cell_0.5_μm_thick_by_direct_absorption_percent": 0.0}, "ground_state": {"method": "r²SCAN", "program": "dft", "energy_above_hull_meV_per_atom": 6, "magnetic_order": "none"}, "notes_on_the_results": {"notes": ["Every transition is moved up by 0.91 eV, which makes the least direct gap 5.34 eV, as in HSE06. That is also its band gap.", "The transition across r²SCAN's least direct gap, at Γ, is weak: its Kane energy 2|p|²/m is 0.01 eV, as a mean over polarisations (0.02 across c and 0.00 along c). That is summed over the 2 transitions within about 0.03 eV of the lowest. The first transition at that point whose mean Kane energy is 1 eV or more lies 1.96 eV higher.", "Direct absorption that is under 1 per μm, but can still matter in a thick piece, begins at the least direct gap of 5.34 eV.", "The polarisations' onsets lie close together: their spread, from where one reaches 1 per μm to where all do, is 0.03 eV.", "Up to 12 eV, the mean ε₂, smoothed by 0.1 eV, has peaks of 6.3 at 8.1 eV, 4.3 at 9.5 eV and 2.2 at 11.5 eV."]}, "run_times": {"this_property": ["HSE06 single point with band energies (8 atoms, 3×3×3 k-mesh, bands at 5 k-points): 5 s on 16 vCPUs (AMD EPYC).", "r²SCAN single point with independent-particle optics (8 atoms, 5×5×5 k-mesh, 71 bands, k·p interpolation between the k-points): 46 s on 4 vCPUs (Intel Xeon).", "r²SCAN single point with independent-particle optics (8 atoms, 5×5×5 k-mesh, 1 k-point for the optics, 23 empty bands): 16 s on 4 vCPUs (Intel Xeon).", "Together these used 5.5 vCPU-minutes."]}}